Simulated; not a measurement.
{"formula": "Ca3Y3MnS8", "space_group": "R-3m", "property": "electric field gradients and quadrupole couplings", "method": {"name": "r²SCAN", "program": "dft", "known_error": "In our tests on 74 crystals, none a known magnet or with a U, 83 quadrupole couplings lay typically 10% from the measured ones, but small ones can be far off, and in four salts with nearly degenerate d orbitals Fe's Mössbauer splittings were mostly 1.6 to 3 times too large."}, "notes": ["The gradients are for atoms at rest. Vzz is the tensor's principal value of largest size. A coupling is the size of eQVzz/h, for the isotope's tabulated quadrupole moment Q (Stone, IAEA, INDC(NDS)-0833, 2021). A site's number counts its element's sites in the structure's order.", "The gradients are those of the magnetic state, whose order, uneven filling of the orbitals or slight distortion can give a site a gradient or an asymmetry that the structure's symmetry forbids. Where it makes a site's atoms differ, the largest is given. An NQR line leaves out the hyperfine field of that order, which would split it.", "The remaining notes are on the crystal's structure and ground state.", "Without a U, r²SCAN can turn an insulating sulfide or selenide with moments into a metal, as r²SCAN did GaV₄S₈ in our tests, though most such metals had no gap in HSE06 either.", "r²SCAN can give a metal moments that are too large, or that the real one lacks, and can choose the wrong order."], "caution": "Some of these results are doubtful; see the notes after them.", "structure": {"cell": {"a": 7.824, "c": 19.51}, "sites": [["Ca", "9d", 0.5, 0, 0.5], ["Y", "9e", 0.5, 0, 0], ["Mn", "3a", 0, 0, 0], ["S", "6c", 0, 0, 0.252], ["S", "18h", 0.1617, 0.8383, 0.0774]], "relaxed_in": "r²SCAN", "starting_structure": "a calculated one from the Alexandria database"}, "values": {"sites": {"Ca": {"Vzz_1e21_V_per_m2": -0.74, "asymmetry": 0.94, "isotope": "43Ca", "quadrupole_coupling_size_MHz": 0.727, "highest_NQR_line_MHz": 0.141}, "Y": {"Vzz_1e21_V_per_m2": 2.65, "asymmetry": 0.7}, "Mn": {"Vzz_1e21_V_per_m2": 0.2, "asymmetry": 0.0, "Vzz_axis": "along c", "isotope": "55Mn", "quadrupole_coupling_size_MHz": 1.58, "highest_NQR_line_MHz": 0.475}, "S1": {"Vzz_1e21_V_per_m2": 0.22, "asymmetry": 0.0, "isotope": "33S", "quadrupole_coupling_size_MHz": 0.361, "highest_NQR_line_MHz": 0.181}, "S2": {"Vzz_1e21_V_per_m2": -0.5, "asymmetry": 0.58, "isotope": "33S", "quadrupole_coupling_size_MHz": 0.846, "highest_NQR_line_MHz": 0.446}}}, "ground_state": {"method": "r²SCAN", "program": "dft", "energy_above_hull_meV_per_atom": 53, "magnetic_order": "antiferromagnetic", "kind_of_order_is_decided_in_this_method": false}, "notes_on_the_results": {"notes": ["By Löwdin's projections, Mn's d orbitals hold 5.34 electrons, and dxy + dx²−y² − (dxz + dyz)/2 − dz² is +0.01, with z along the axis of Vzz. These counts move charge from anions to cations, so they compare only between sites with like neighbours, and to about 0.03 electron. A positive imbalance makes Vzz more positive, but uneven p orbitals, which aren't counted, often outweigh it.", "At Ca, Y, S1 and S2, a coarser mesh of k-points may change the gradient by up to a quarter, or by 0.04 × 10²¹ V/m² where it is small.", "Where the asymmetry is near 1, Vzz's sign and axis say little.", "The remaining notes are on the crystal's structure and ground state.", "The magnetic order is undecided, since the lowest states are too close to rank with confidence.", "The ground state's Fermi level lies about 0.5 eV above a gap of about 0.8 eV, with 2 electrons between them for every 30 atoms."]}, "run_times": {"this_property": ["r²SCAN single point with electric field gradients, 2 runs (30 atoms, spin-polarised): 22 s (108 k-points) and 32 s (196 k-points) on 16 vCPUs (AMD EPYC).", "r²SCAN single point (30 atoms, 200 k-points, spin-polarised): 44 s on 16 vCPUs (AMD EPYC).", "Together these used 26 vCPU-minutes."]}}